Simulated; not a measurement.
{"series": "on bare Mo(110): WF₆ loses one F after another, the first as it arrives from the gas", "what_changes": "the number of ligands already lost", "about": "These values are gathered from the members' own records, and the series may have further members that aren't given here. A pair of members is compared in the methods that have both. The methods disagree on it if two put it in opposite orders, each by more than any stated margin, and it's otherwise too close to tell if one is within that margin. Signs are counted likewise. A percentage is null where the mean size is within the margin. Agreement between methods doesn't show that they're right.", "quantities": [{"quantity": "the barrier from the lowest earlier minimum on the surface to the saddle, in eV", "methods_and_checks": [{"for": ["0"], "about": "Plane-wave PAW DFT on slabs in the DFT code, with no zero-point terms. A learned potential proposed the structures, r²SCAN+rVV10 converged them, and any other method is a single point on those. This sort of step missed our check against measurements. Against 10 barriers from the gas to the dissociation of H₂, CH₄ and NH₃ on elemental metals, derived from experiments, r²SCAN+rVV10 was off by 0.34 eV on average (55% of their mean size), and too low in 9. Of 24 differences over 0.3 eV between those cases, r²SCAN+rVV10 had the right sign in 24, and was off by 0.26 eV (35%) on average. Most of the references are for a rigid face, where ours relaxes. That of H₂ on Ru is on the way in from the gas, where ours is a later saddle. No precursor was checked. RPBE has no dispersion term, so can put a state that dispersion binds, as it does a large adsorbed molecule, far too high. The methods' agreement is therefore also counted without it."}, {"for": ["1", "2"], "about": "Plane-wave PAW DFT on slabs in the DFT code, with no zero-point terms. A learned potential proposed the structures, r²SCAN+rVV10 converged them, and any other method is a single point on those. This sort of step hasn't been checked against measurements. Where 17 of our saddles' energies from the gas were set against experiments, mostly for small molecules on silicon and metals, r²SCAN+rVV10 was off by 0.38 eV on average (70% of their mean size), and too low in 16. On the same structures the error was 0.30 eV (55%) in rev-vdW-DF2, 0.28 eV (51%) in RPBE. RPBE has no dispersion term, so can put a state that dispersion binds, as it does a large adsorbed molecule, far too high. The methods' agreement is therefore also counted without it."}], "members": [{"member": "0", "note": "Other bonds changed too, so its value isn't this step's."}, {"member": "1", "r²SCAN+rVV10": 0.15, "rev-vdW-DF2": 0.13, "RPBE": 0.22}, {"member": "2", "r²SCAN+rVV10": 0.67, "rev-vdW-DF2": 0.64, "RPBE": 0.73}], "agreement": {"margin": 0.03, "all methods but RPBE": {"on_each_member's_sign": {"agree": 2, "disagree": 0}, "on_each_pair's_order": {"agree": 1, "disagree": 0}}, "all methods": {"on_each_member's_sign": {"agree": 2, "disagree": 0}, "on_each_pair's_order": {"agree": 1, "disagree": 0}}, "rev-vdW-DF2 against r²SCAN+rVV10": {"on_each_member's_sign": {"agree": 2, "disagree": 0}, "on_each_pair's_order": {"agree": 1, "disagree": 0}, "mean_difference": -0.025, "mean_absolute_difference_as_percent_of_the_mean_size": 6.1, "mean_absolute_difference_in_changes_between_members_as_percent_of_their_mean_size": 1.9}, "RPBE against r²SCAN+rVV10": {"on_each_member's_sign": {"agree": 2, "disagree": 0}, "on_each_pair's_order": {"agree": 1, "disagree": 0}, "mean_difference": 0.065, "mean_absolute_difference_as_percent_of_the_mean_size": 15.9, "mean_absolute_difference_in_changes_between_members_as_percent_of_their_mean_size": 1.9}}}, {"quantity": "the largest rise on the whole way from the reactants to the products, any desorption included, in eV", "methods_and_checks": [{"for": ["0"], "about": "Plane-wave PAW DFT on slabs in the DFT code, with no zero-point terms. A learned potential proposed the structures, r²SCAN+rVV10 converged them, and any other method is a single point on those. This sort of step missed our check against measurements. Against 10 barriers from the gas to the dissociation of H₂, CH₄ and NH₃ on elemental metals, derived from experiments, r²SCAN+rVV10 was off by 0.34 eV on average (55% of their mean size), and too low in 9. Of 24 differences over 0.3 eV between those cases, r²SCAN+rVV10 had the right sign in 24, and was off by 0.26 eV (35%) on average. Most of the references are for a rigid face, where ours relaxes. That of H₂ on Ru is on the way in from the gas, where ours is a later saddle. No precursor was checked. RPBE has no dispersion term, so can put a state that dispersion binds, as it does a large adsorbed molecule, far too high. The methods' agreement is therefore also counted without it."}, {"for": ["1", "2"], "about": "Plane-wave PAW DFT on slabs in the DFT code, with no zero-point terms. A learned potential proposed the structures, r²SCAN+rVV10 converged them, and any other method is a single point on those. This sort of step hasn't been checked against measurements. Where 17 of our saddles' energies from the gas were set against experiments, mostly for small molecules on silicon and metals, r²SCAN+rVV10 was off by 0.38 eV on average (70% of their mean size), and too low in 16. On the same structures the error was 0.30 eV (55%) in rev-vdW-DF2, 0.28 eV (51%) in RPBE. RPBE has no dispersion term, so can put a state that dispersion binds, as it does a large adsorbed molecule, far too high. The methods' agreement is therefore also counted without it."}], "members": [{"member": "0", "note": "Other bonds changed too, so its value isn't this step's."}, {"member": "1", "r²SCAN+rVV10": 0.15, "rev-vdW-DF2": 0.13, "RPBE": 0.22}, {"member": "2", "r²SCAN+rVV10": 0.67, "rev-vdW-DF2": 0.64, "RPBE": 0.73}], "agreement": {"margin": 0.03, "all methods but RPBE": {"on_each_member's_sign": {"agree": 2, "disagree": 0}, "on_each_pair's_order": {"agree": 1, "disagree": 0}}, "all methods": {"on_each_member's_sign": {"agree": 2, "disagree": 0}, "on_each_pair's_order": {"agree": 1, "disagree": 0}}, "rev-vdW-DF2 against r²SCAN+rVV10": {"on_each_member's_sign": {"agree": 2, "disagree": 0}, "on_each_pair's_order": {"agree": 1, "disagree": 0}, "mean_difference": -0.025, "mean_absolute_difference_as_percent_of_the_mean_size": 6.1, "mean_absolute_difference_in_changes_between_members_as_percent_of_their_mean_size": 1.9}, "RPBE against r²SCAN+rVV10": {"on_each_member's_sign": {"agree": 2, "disagree": 0}, "on_each_pair's_order": {"agree": 1, "disagree": 0}, "mean_difference": 0.065, "mean_absolute_difference_as_percent_of_the_mean_size": 15.9, "mean_absolute_difference_in_changes_between_members_as_percent_of_their_mean_size": 1.9}}}, {"quantity": "the reaction energy, in eV", "methods_and_checks": [{"for": ["0"], "about": "Plane-wave PAW DFT on slabs in the DFT code, with no zero-point terms. A learned potential proposed the structures, r²SCAN+rVV10 converged them, and any other method is a single point on those. This sort of step missed our check against measurements. Against 10 barriers from the gas to the dissociation of H₂, CH₄ and NH₃ on elemental metals, derived from experiments, r²SCAN+rVV10 was off by 0.34 eV on average (55% of their mean size), and too low in 9. Of 24 differences over 0.3 eV between those cases, r²SCAN+rVV10 had the right sign in 24, and was off by 0.26 eV (35%) on average. Most of the references are for a rigid face, where ours relaxes. That of H₂ on Ru is on the way in from the gas, where ours is a later saddle. No precursor was checked. RPBE has no dispersion term, so can put a state that dispersion binds, as it does a large adsorbed molecule, far too high. The methods' agreement is therefore also counted without it."}, {"for": ["1", "2"], "about": "Plane-wave PAW DFT on slabs in the DFT code, with no zero-point terms. A learned potential proposed the structures, r²SCAN+rVV10 converged them, and any other method is a single point on those. This sort of step hasn't been checked against measurements. Where 17 of our saddles' energies from the gas were set against experiments, mostly for small molecules on silicon and metals, r²SCAN+rVV10 was off by 0.38 eV on average (70% of their mean size), and too low in 16. On the same structures the error was 0.30 eV (55%) in rev-vdW-DF2, 0.28 eV (51%) in RPBE. RPBE has no dispersion term, so can put a state that dispersion binds, as it does a large adsorbed molecule, far too high. The methods' agreement is therefore also counted without it."}], "members": [{"member": "0", "note": "Its own record lists a doubt.", "r²SCAN+rVV10": -3.77, "rev-vdW-DF2": -3.15, "RPBE": -1.66}, {"member": "1", "r²SCAN+rVV10": -0.63, "rev-vdW-DF2": -0.63, "RPBE": -0.61}, {"member": "2", "r²SCAN+rVV10": -0.15, "rev-vdW-DF2": -0.1, "RPBE": -0.05}], "agreement": {"margin": 0.03, "all methods but RPBE": {"on_each_member's_sign": {"agree": 3, "disagree": 0}, "on_each_pair's_order": {"agree": 3, "disagree": 0}}, "all methods": {"on_each_member's_sign": {"agree": 3, "disagree": 0}, "on_each_pair's_order": {"agree": 3, "disagree": 0}}, "rev-vdW-DF2 against r²SCAN+rVV10": {"on_each_member's_sign": {"agree": 3, "disagree": 0}, "on_each_pair's_order": {"agree": 3, "disagree": 0}, "mean_difference": 0.223, "mean_absolute_difference_as_percent_of_the_mean_size": 14.7, "mean_absolute_difference_in_changes_between_members_as_percent_of_their_mean_size": 17.1}, "RPBE against r²SCAN+rVV10": {"on_each_member's_sign": {"agree": 3, "disagree": 0}, "on_each_pair's_order": {"agree": 3, "disagree": 0}, "mean_difference": 0.743, "mean_absolute_difference_as_percent_of_the_mean_size": 49.0, "mean_absolute_difference_in_changes_between_members_as_percent_of_their_mean_size": 57.7}}}]}